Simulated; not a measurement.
{"formula": "In3Te4", "space_group": "R-3m", "property": "electron–phonon coupling and superconductivity", "method": {"name": "An attempt at harmonic phonons and their coupling to the electrons by linear response in r²SCAN, without spin–orbit coupling", "program": "dft", "known_error": "In our tests, several metals that have been made had an imaginary phonon in PBEsol, and of the 48 that didn't, three had one in r²SCAN."}, "notes": ["The second relaxation and the linear response have no dispersion forces."], "values": {"electron_phonon_coupling_lambda": null, "superconducting_temperature_K": null}, "structure": {"cell": {"a": 4.279, "c": 41.023}, "sites": [["In", "3a", 0, 0, 0], ["In", "6c", 0, 0, 0.4257], ["Te", "6c", 0, 0, 0.1279], ["Te", "6c", 0, 0, 0.2907]], "relaxed_in": "r²SCAN+rVV10", "starting_structure": "a calculated one from the Materials Project"}, "ground_state": {"method": "r²SCAN+rVV10", "program": "dft", "energy_above_hull_meV_per_atom": 23, "magnetic_order": "none"}, "notes_on_the_results": {"notes": ["No value is given. Its phonons are real at the calculated wavevectors but come out imaginary between them, as they do in a crystal that is nearly unstable, or on a mesh that is too coarse. One such is 1.3i meV, at q = (0, 0.1, 1.33) in the reciprocal axes of the cell that is given, which may be a real instability or the interpolation's fault. There were 2 runs, in which the phonons' mesh, the k-points and the Fermi surface's mesh stood for supercells of the following widths. At 17, 34 and 103 Å, some phonons came out imaginary between the calculated wavevectors. At 22, 45 and 134 Å, the same happened. No larger mesh was tried, by our limits on a calculation's memory and time. For the linear response, the crystal was first relaxed again in r²SCAN, where its volume is 3.8% larger, its cell's proportions change by 2% and its atoms move by up to 0.11 Å."]}, "run_times": {"this_property": ["r²SCAN single point (7 atoms, 49 k-points): 6 s on 4 vCPUs (AMD EPYC).", "r²SCAN relaxation (7 atoms, 196 k-points, 7 steps): 18 s on 4 vCPUs (AMD EPYC).", "r²SCAN relaxation (7 atoms, 432 k-points, 5 steps): 9 s on 16 vCPUs (AMD EPYC).", "r²SCAN DFPT electron–phonon coupling with its ground state, Boltzmann resistivity and Eliashberg equations, stopped early after an imaginary phonon, 2 runs (7 atoms): 65 min (128 k-points, 16-point q-mesh) and 8.3 h (392 k-points, 49-point q-mesh) on 60 vCPUs (Intel Xeon).", "Together these used 560 vCPU-hours."]}}